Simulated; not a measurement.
{"material": "amorphous Nb₀.₉Hf₀.₁O₂.₄₅ on monolayer MoS₂", "family": "amorphous insulators on monolayer channels", "design": {"channel": "MoS2", "host": "Nb", "guest": "Hf", "share": 0.1, "nitrogen": 0}, "what": "one periodic stack of amorphous Nb₀.₉Hf₀.₁O₂.₄₅ and monolayer MoS₂, with two interfaces", "formula": "Hf3Mo12Nb28H8O80S24", "method": "A stack is periodic, with one perfect trigonal prismatic sheet of 12 formula units between the two faces of a film of the insulator. The film was melted and quenched alone by the learned potential PET-MAD, with every mass set to 25 u, and four hydrogens on each face, which extra anions balance (two H₂O in an oxide). Restraints kept it within 21 Å, the anions apart, and each hydrogen on an anion near its face. That potential, with D3's dispersion, laid the sheet on the film and set the stack's height. Then r²SCAN+rVV10 relaxed its atoms for up to about eight steps at Γ, and r²SCAN at one other k-point lined up the sheet and the film's middle by the potentials at their atoms. The insulator's edges are medians over 6 cells of the glass alone, which PET-MAD quenched and r²SCAN relaxed. They are from PBE0 with 1/ε∞ of exact exchange, in one snapshot of PET-MAD's zero-point and 300 K vibrations. The sheet is cut from the 2H crystal, as r²SCAN+rVV10 relaxes that. Its edges are the free sheet's in HSE06, each moved as spin–orbit coupling moves r²SCAN's. The code is our DFT code, but for the crystal, the spin–orbit shifts and the glass's ε∞, which are VASP's.", "check_against_measurements": {"summary": "This method failed its check, against 20 barriers for holes by photoemission on MoS₂ and WS₂ of one or more layers. A change of insulator was 1.31 eV off (root mean square), where 0.5 was allowed and predicting no change gives 1.28. The values were 1.0 eV off, and the worst, one each of TiO₂ and ZnO, 2.5 eV. Three changes of channel on silica were 0.95 eV off, against 0.57. Six conduction edges by internal photoemission were from 0.4 eV too low to 1.4 eV too high. These figures are from before hydrogen was tethered to the anions in the melt. The channel's gap, which the barrier for electrons subtracts, is unchecked, as are the density, the permittivity and the bonds.", "properties": {}}, "caveats": ["The barriers rest on the dipoles of the film's faces, which the potential and the assumed amount of hydrogen set, and the standard errors leave that out. The potential feels no long-range field, and nothing keeps a film unpolarised. So a stack's barriers are for the film's middle, between faces whose own can differ by 2 eV. An insulator that is grown on a sheet may meet it quite differently, and its screening of the sheet's gap isn't included.", "A stack has a gap if r²SCAN gives it over 0.3 eV at its one k-point. The others are averaged in, and the mean is unsound if they are the majority.", "By our own rule, a cell is partly crystallised if its cations' strongest Bragg peak is over half a perfect crystal's. Glassy ones have 0.15 to 0.4 of it, and some lie between.", "The hybrid's gaps of these glasses can miss those of real films by about 2 eV either way. Silica's is 9.9 eV against a measured 8.9 (Afanas'ev and Stesmans, 2000).", "The quick quench leaves defects in some films, such as molecules of water, or silicon with under four anions."], "this_stack": {"electron_barrier_ev": 0.221, "hole_barrier_ev": 3.041, "r2scan_gap_at_one_k_point_ev": 1.546}, "mean_of_all_stacks": {"electron_barrier_ev": 0.423, "hole_barrier_ev": 2.842, "percent_with_a_gap": 100.0}, "partly_crystallised": false, "strongest_bragg_peak_of_the_cations": 0.253, "closest_pair_across_without_hydrogen": {"atoms": "S–O", "angstrom": 2.81}, "hydrogens_on_no_anion": 0, "oxygens_with_two_or_more_hydrogens": 0, "quench_ps": 13.8, "structure_from_learned_potential": {"lattice_angstrom": [[11.0, 0.0, 0.0], [-5.5, 9.526, 0.0], [0.0, 0.0, 25.329]], "sites_fractional": [["Mo", 0.1467, 0.6598, 0.0599], ["S", 0.8128, 0.3269, 0.9984], ["S", 0.8103, 0.3242, 0.1205], ["Mo", 0.3132, 0.9927, 0.0599], ["S", 0.9772, 0.6583, 0.9999], ["S", 0.9796, 0.659, 0.1219], ["Mo", 0.1462, 0.1599, 0.0598], ["S", 0.8135, 0.8267, 0.999], ["S", 0.8126, 0.8273, 0.1216], ["Mo", 0.3137, 0.4942, 0.059], ["S", 0.9795, 0.1594, 0.9985], ["S", 0.9796, 0.1602, 0.1213], ["Mo", 0.48, 0.8266, 0.0597], ["S", 0.1464, 0.4938, 0.998], ["S", 0.1488, 0.4942, 0.1204], ["Mo", 0.4786, 0.3262, 0.0599], ["S", 0.1456, 0.9919, 0.999], ["S", 0.1472, 0.9938, 0.1212], ["Mo", 0.6457, 0.6602, 0.0603], ["S", 0.3127, 0.3263, 0.9981], ["S", 0.3127, 0.3284, 0.1207], ["Mo", 0.8129, 0.9931, 0.0599], ["S", 0.4805, 0.661, 0.9983], ["S", 0.4786, 0.6602, 0.1212], ["Mo", 0.6453, 0.1585, 0.0592], ["S", 0.3131, 0.8266, 0.9984], ["S", 0.3137, 0.8268, 0.1211], ["Mo", 0.8115, 0.492, 0.0606], ["S", 0.4784, 0.1593, 0.9983], ["S", 0.4795, 0.1597, 0.121], ["Mo", 0.979, 0.8258, 0.0606], ["S", 0.6459, 0.4932, 0.9991], ["S", 0.6448, 0.4929, 0.1217], ["Mo", 0.9798, 0.3266, 0.0597], ["S", 0.6469, 0.9923, 0.9982], ["S", 0.6464, 0.9933, 0.121], ["O", 0.9045, 0.3499, 0.7006], ["O", 0.0848, 0.7795, 0.7913], ["O", 0.5535, 0.5057, 0.7962], ["Nb", 0.9485, 0.8383, 0.7536], ["O", 0.292, 0.0441, 0.3208], ["O", 0.8193, 0.7763, 0.27], ["Hf", 0.584, 0.7658, 0.5178], ["Nb", 0.2004, 0.1762, 0.6234], ["O", 0.7735, 0.814, 0.7448], ["O", 0.0598, 0.191, 0.6754], ["Nb", 0.0323, 0.3425, 0.6361], ["O", 0.9053, 0.214, 0.5079], ["O", 0.0272, 0.2117, 0.2822], ["O", 0.8985, 0.144, 0.4006], ["O", 0.0914, 0.6033, 0.2948], ["Nb", 0.7625, 0.1048, 0.5541], ["O", 0.5821, 0.2845, 0.7345], ["O", 0.7136, 0.8915, 0.8477], ["O", 0.6796, 0.8636, 0.4463], ["O", 0.0751, 0.7166, 0.8924], ["Nb", 0.1434, 0.1732, 0.7452], ["O", 0.968, 0.9735, 0.4601], ["O", 0.3028, 0.2431, 0.687], ["O", 0.2913, 0.3118, 0.3376], ["O", 0.8597, 0.4827, 0.499], ["O", 0.5647, 0.9218, 0.5629], ["O", 0.6524, 0.4351, 0.5437], ["O", 0.3328, 0.6552, 0.3577], ["Nb", 0.0878, 0.8591, 0.6411], ["O", 0.0038, 0.4753, 0.5895], ["O", 0.8466, 0.3414, 0.3109], ["O", 0.2805, 0.2153, 0.237], ["O", 0.7629, 0.4202, 0.63], ["Nb", 0.1291, 0.6171, 0.3643], ["Nb", 0.7493, 0.4236, 0.7059], ["Nb", 0.871, 0.9668, 0.3955], ["O", 0.0837, 0.426, 0.3686], ["Nb", 0.182, 0.1248, 0.3017], ["O", 0.1624, 0.2909, 0.4526], ["O", 0.235, 0.8123, 0.4012], ["O", 0.3538, 0.6559, 0.5646], ["O", 0.3106, 0.2589, 0.783], ["O", 0.6252, 0.6319, 0.8836], ["O", 0.851, 0.7188, 0.8173], ["O", 0.4811, 0.5614, 0.4919], ["O", 0.9435, 0.5726, 0.3875], ["O", 0.5597, 0.2231, 0.3487], ["O", 0.495, 0.9414, 0.3664], ["Hf", 0.9984, 0.326, 0.4419], ["Nb", 0.7, 0.677, 0.3234], ["O", 0.5113, 0.1303, 0.445], ["O", 0.0558, 0.9872, 0.2485], ["O", 0.13, 0.5616, 0.4599], ["O", 0.013, 0.4761, 0.8294], ["O", 0.7896, 0.7238, 0.5035], ["Nb", 0.2141, 0.7528, 0.4738], ["O", 0.4375, 0.7882, 0.6668], ["O", 0.4126, 0.5106, 0.7063], ["O", 0.2112, 0.6339, 0.757], ["Nb", 0.0428, 0.4494, 0.7557], ["O", 0.106, 0.9832, 0.7048], ["O", 0.2644, 0.0789, 0.4191], ["Nb", 0.5047, 0.4754, 0.5504], ["O", 0.2024, 0.7779, 0.6331], ["O", 0.0857, 0.3086, 0.7694], ["O", 0.4263, 0.7727, 0.461], ["O", 0.0236, 0.0165, 0.3492], ["Nb", 0.6661, 0.7373, 0.8157], ["O", 0.1661, 0.4807, 0.6804], ["Nb", 0.0298, 0.3942, 0.275], ["Hf", 0.854, 0.6392, 0.4455], ["O", 0.6619, 0.5259, 0.7003], ["O", 0.5218, 0.5697, 0.2804], ["O", 0.8243, 0.7467, 0.3873], ["O", 0.3597, 0.3309, 0.5899], ["Nb", 0.3732, 0.807, 0.5952], ["Nb", 0.9448, 0.8957, 0.5318], ["O", 0.6662, 0.2012, 0.5337], ["O", 0.7023, 0.8713, 0.3475], ["O", 0.5916, 0.6474, 0.5823], ["O", 0.025, 0.0229, 0.7886], ["Nb", 0.3644, 0.5046, 0.3231], ["O", 0.5292, 0.6214, 0.3768], ["O", 0.7185, 0.5162, 0.3251], ["O", 0.6742, 0.4534, 0.4283], ["O", 0.0022, 0.9647, 0.6052], ["Nb", 0.2421, 0.1813, 0.4712], ["O", 0.255, 0.0375, 0.6204], ["Nb", 0.6333, 0.3031, 0.4796], ["O", 0.2964, 0.8605, 0.5343], ["Nb", 0.9437, 0.6049, 0.8394], ["O", 0.8316, 0.1785, 0.6176], ["O", 0.9561, 0.732, 0.6918], ["O", 0.8836, 0.5138, 0.7618], ["O", 0.0487, 0.7685, 0.4807], ["O", 0.1139, 0.2859, 0.5862], ["O", 0.7846, 0.5074, 0.881], ["Nb", 0.7453, 0.3748, 0.3603], ["Nb", 0.8696, 0.524, 0.572], ["Nb", 0.3745, 0.6529, 0.7204], ["O", 0.497, 0.7233, 0.776], ["O", 0.7963, 0.9381, 0.5434], ["O", 0.9554, 0.7246, 0.5813], ["Nb", 0.4784, 0.3952, 0.7413], ["O", 0.2383, 0.4821, 0.2707], ["Nb", 0.5228, 0.7942, 0.3952], ["O", 0.7858, 0.3019, 0.4247], ["O", 0.1528, 0.07, 0.5295], ["O", 0.9753, 0.3869, 0.2114], ["Nb", 0.4133, 0.0548, 0.3791], ["O", 0.434, 0.2911, 0.4901], ["H", 0.9613, 0.1364, 0.2598], ["H", 0.0916, 0.0046, 0.2128], ["H", 0.3648, 0.3057, 0.2368], ["H", 0.9122, 0.8601, 0.2585], ["H", 0.7125, 0.5367, 0.885], ["H", 0.6498, 0.6938, 0.9135], ["H", 0.1595, 0.7979, 0.8802], ["H", 0.1518, 0.7642, 0.7716]]}, "structure_after_r2scan": {"lattice_angstrom": [[11.0, 0.0, 0.0], [-5.5, 9.526, 0.0], [0.0, 0.0, 25.329]], "sites_fractional": [["Mo", 0.1106, 0.6856, 0.0602], ["S", 0.7779, 0.3524, 0.9994], ["S", 0.7781, 0.3505, 0.1227], ["Mo", 0.2783, 0.0187, 0.0604], ["S", 0.9408, 0.6834, 0.0003], ["S", 0.9447, 0.6851, 0.123], ["Mo", 0.1107, 0.1852, 0.0603], ["S", 0.7775, 0.8508, 0.9989], ["S", 0.7768, 0.8517, 0.1225], ["Mo", 0.2779, 0.5193, 0.0599], ["S", 0.9443, 0.1854, 0.9986], ["S", 0.9439, 0.1837, 0.1218], ["Mo", 0.4445, 0.8519, 0.0603], ["S", 0.1103, 0.5189, 0.9984], ["S", 0.1126, 0.5206, 0.1212], ["Mo", 0.4442, 0.3515, 0.0607], ["S", 0.1102, 0.0174, 0.999], ["S", 0.1119, 0.0193, 0.1219], ["Mo", 0.6106, 0.6846, 0.0608], ["S", 0.2778, 0.3517, 0.9986], ["S", 0.2777, 0.3532, 0.1219], ["Mo", 0.7775, 0.0181, 0.0602], ["S", 0.4451, 0.6856, 0.9985], ["S", 0.4437, 0.6852, 0.122], ["Mo", 0.6113, 0.1851, 0.0606], ["S", 0.2777, 0.852, 0.9987], ["S", 0.2779, 0.8519, 0.122], ["Mo", 0.7768, 0.5175, 0.0618], ["S", 0.4449, 0.1855, 0.9988], ["S", 0.4446, 0.1847, 0.1222], ["Mo", 0.9434, 0.8512, 0.0611], ["S", 0.6113, 0.5176, 0.9996], ["S", 0.6097, 0.5179, 0.1229], ["Mo", 0.9447, 0.3519, 0.0607], ["S", 0.6111, 0.0188, 0.9986], ["S", 0.6111, 0.018, 0.1221], ["O", 0.9406, 0.3795, 0.7016], ["O", 0.0898, 0.7765, 0.7941], ["O", 0.556, 0.5058, 0.7951], ["Nb", 0.9603, 0.8398, 0.7538], ["O", 0.3118, 0.0344, 0.3205], ["O", 0.8385, 0.7636, 0.271], ["Hf", 0.6059, 0.7574, 0.5132], ["Nb", 0.2033, 0.1729, 0.6264], ["O", 0.7882, 0.8182, 0.7411], ["O", 0.0693, 0.1994, 0.6794], ["Nb", 0.0486, 0.3489, 0.6356], ["O", 0.9082, 0.1991, 0.509], ["O", 0.0487, 0.1967, 0.2784], ["O", 0.9097, 0.1242, 0.4016], ["O", 0.1072, 0.5828, 0.2989], ["Nb", 0.7676, 0.0956, 0.5566], ["O", 0.5952, 0.2877, 0.7315], ["O", 0.7147, 0.9008, 0.8375], ["O", 0.7002, 0.8519, 0.4434], ["O", 0.0646, 0.7301, 0.8976], ["Nb", 0.1523, 0.1775, 0.7479], ["O", 0.9846, 0.9517, 0.4592], ["O", 0.31, 0.2451, 0.6898], ["O", 0.3022, 0.2946, 0.3406], ["O", 0.8613, 0.4639, 0.5002], ["O", 0.5737, 0.9026, 0.5588], ["O", 0.6612, 0.4294, 0.546], ["O", 0.3484, 0.6355, 0.3581], ["Nb", 0.0995, 0.8632, 0.6421], ["O", 0.0096, 0.4732, 0.5882], ["O", 0.8615, 0.3207, 0.313], ["O", 0.2974, 0.2101, 0.2381], ["O", 0.7798, 0.4339, 0.6315], ["Nb", 0.1451, 0.5935, 0.3691], ["Nb", 0.7679, 0.4319, 0.7077], ["Nb", 0.888, 0.9503, 0.3938], ["O", 0.0963, 0.4001, 0.369], ["Nb", 0.2, 0.1113, 0.2999], ["O", 0.1713, 0.2657, 0.4558], ["O", 0.246, 0.7807, 0.4069], ["O", 0.305, 0.6469, 0.5493], ["O", 0.3212, 0.2643, 0.7846], ["O", 0.6266, 0.6481, 0.88], ["O", 0.8539, 0.7237, 0.8167], ["O", 0.494, 0.5497, 0.4903], ["O", 0.9542, 0.5516, 0.3885], ["O", 0.5766, 0.2119, 0.3493], ["O", 0.504, 0.924, 0.3657], ["Hf", 0.0119, 0.3067, 0.4433], ["Nb", 0.7152, 0.6588, 0.3221], ["O", 0.5287, 0.121, 0.445], ["O", 0.073, 0.9625, 0.2494], ["O", 0.1409, 0.5315, 0.4569], ["O", 0.0283, 0.4946, 0.8388], ["O", 0.8041, 0.7107, 0.5044], ["Nb", 0.2358, 0.7258, 0.4795], ["O", 0.4491, 0.7755, 0.6564], ["O", 0.438, 0.5114, 0.7003], ["O", 0.213, 0.6172, 0.7498], ["Nb", 0.0485, 0.4535, 0.7675], ["O", 0.1115, 0.9878, 0.7043], ["O", 0.2789, 0.0595, 0.4196], ["Nb", 0.5099, 0.4644, 0.5505], ["O", 0.2166, 0.7836, 0.6299], ["O", 0.0971, 0.3144, 0.7734], ["O", 0.4496, 0.7595, 0.4597], ["O", 0.0429, 0.0072, 0.3484], ["Nb", 0.6672, 0.7423, 0.8099], ["O", 0.2096, 0.4929, 0.6622], ["Nb", 0.0454, 0.379, 0.2756], ["Hf", 0.8722, 0.6269, 0.4451], ["O", 0.6885, 0.5393, 0.7055], ["O", 0.5393, 0.556, 0.2802], ["O", 0.8418, 0.7333, 0.3868], ["O", 0.3607, 0.3205, 0.5892], ["Nb", 0.373, 0.8038, 0.5878], ["Nb", 0.9547, 0.8886, 0.5333], ["O", 0.6697, 0.1905, 0.5368], ["O", 0.717, 0.8565, 0.3459], ["O", 0.5876, 0.6379, 0.5817], ["O", 0.0392, 0.0232, 0.7904], ["Nb", 0.3802, 0.4854, 0.323], ["O", 0.5476, 0.6064, 0.3762], ["O", 0.7372, 0.5014, 0.325], ["O", 0.6884, 0.4431, 0.4292], ["O", 0.0126, 0.9667, 0.6079], ["Nb", 0.2533, 0.1584, 0.4724], ["O", 0.2666, 0.0396, 0.6227], ["Nb", 0.6449, 0.2945, 0.4812], ["O", 0.3237, 0.8817, 0.529], ["Nb", 0.9404, 0.6123, 0.8451], ["O", 0.8377, 0.1751, 0.6189], ["O", 0.9781, 0.7313, 0.6948], ["O", 0.8833, 0.504, 0.7707], ["O", 0.0637, 0.7269, 0.4856], ["O", 0.1117, 0.2675, 0.5864], ["O", 0.7776, 0.5191, 0.8843], ["Nb", 0.7659, 0.362, 0.3613], ["Nb", 0.8799, 0.5265, 0.5711], ["Nb", 0.3825, 0.6429, 0.7097], ["O", 0.4991, 0.7192, 0.7677], ["O", 0.8103, 0.9307, 0.5432], ["O", 0.9686, 0.7306, 0.5828], ["Nb", 0.4892, 0.3929, 0.7407], ["O", 0.2559, 0.4678, 0.271], ["Nb", 0.5406, 0.7801, 0.392], ["O", 0.7976, 0.287, 0.4264], ["O", 0.1606, 0.0463, 0.5303], ["O", 0.983, 0.367, 0.2132], ["Nb", 0.433, 0.0465, 0.3792], ["O", 0.4447, 0.276, 0.4922], ["H", 0.9871, 0.1288, 0.2527], ["H", 0.0967, 0.9722, 0.2121], ["H", 0.2895, 0.2686, 0.2111], ["H", 0.9342, 0.8477, 0.2601], ["H", 0.7052, 0.5494, 0.8861], ["H", 0.6545, 0.7136, 0.909], ["H", 0.1611, 0.8023, 0.8927], ["H", 0.1551, 0.7589, 0.7745]]}, "definitions": "The barrier for holes is the channel's valence edge less the insulator's, and that for electrons is the insulator's conduction edge less the channel's. By our own rule, the glass's valence edge passes over one filled level for every 20 anions, which in oxides usually puts it 0.2 to 0.7 eV under the highest, and with nitrogen can put it further. Its conduction edge passes over up to as many empty levels that are spread over fewer than ten atoms.", "run_times": ["r²SCAN and HSE06 on the channel in our DFT code, 2 runs (3 to 12 atoms): 8 to 30 s each on 16 vCPUs (AMD EPYC, Intel Xeon).", "melt, quench and vibrations of the glass with PET-MAD, 6 runs (100 atoms): 1,700 to 2,120 s each on 4 vCPUs (AMD EPYC).", "r²SCAN relaxation of the glass in our DFT code, 6 runs (100 atoms): 446 to 1,122 s each on 16 vCPUs (AMD EPYC, Intel Xeon).", "levels of the glass in our DFT code, once with HSE06 and twice with dielectric-dependent PBE0, 6 runs (100 atoms): 338 to 763 s each on 16 vCPUs (AMD EPYC, Intel Xeon).", "melt and quench of the film with PET-MAD, 16 runs (119 atoms): 1,902 to 2,332 s each on 4 vCPUs (AMD EPYC).", "relaxation of the sheet on the film with PET-MAD and D3, 16 runs (155 atoms): 272 to 881 s each on 4 vCPUs (AMD EPYC, Intel Xeon).", "r²SCAN+rVV10 relaxation of the stack in our DFT code, 16 runs (155 atoms): 71 to 237 s each on 16 vCPUs (AMD EPYC, Intel Xeon)."]}